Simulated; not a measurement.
{"material": "amorphous Si₆₂Zr₂₁Ca₁₂Zn₅ oxide", "family": "silicate glasses and oxynitrides", "design": {"base": "Si", "second": "Zn", "second_percent": 5, "third": "Ca", "third_percent": 12, "fourth": "Zr", "fourth_percent": 21, "nitrogen": 0}, "nominal_atomic_percent": {"Ca": 4.24, "O": 64.66, "Si": 21.91, "Zn": 1.77, "Zr": 7.42}, "method": "One cell of this glass, which learned potentials quenched from the melt and DFT then relaxed. One cell's values scatter about the glass's. Springs kept the hot anions from pairing. So fast a quench leaves more disorder than a real glass has, and the composition may really crystallise or unmix. VASP then calculated the cells in r²SCAN+rVV10 at one k-point, without spin. A cell counts as relaxed if no force is over 0.15 eV/Å. A learned potential proposes how the ions follow a strain or a field, and directions in which it slides are pinned. That can leave one cell's modulus a fifth too high. The moduli are Voigt's averages, an upper bound. Neighbours are counted within 1.32 times the cation's usual distance to its three nearest anions, and their means are over the cations. The mean bond length averages each kind of bond's median. The formation energy is from the elements' crystals and molecules, whose runs had their own cutoff and k-meshes, with no correction. The electrons' responses are plain r²SCAN's. The spectrum is of independent electrons on a finer mesh, with the empty bands raised by HSE06's shift. Tauc's line is fitted where α is 30,000 to 200,000 per cm, and no gap is given where it ends well below the cells' lowest transitions. The index is at 633 nm, from ε∞ in a finite field, with that spectrum's dispersion.", "check_against_measurements": {"summary": "Against measurements on dense films and bulk glasses of oxides and oxynitrides, this method's mean error, and its root-mean-square error in a change, were: density 1% low and 5% (45 cases); Young's modulus 18% low and 21% (29 cases); index 1% high and 3% (34 cases); dielectric constant κ 3% low and 37% (76 cases); Tauc gap 13% low and 23% (31 cases, and 1 with no value). Over amorphous materials of all sorts, they were 1% high and 2% for 50 bond lengths, and 1% high and 13% for 53 coordination numbers. No formation energy or thermal conductivity was compared.", "properties": {"density": {"bar": "met", "least_change_taken_as_resolved": "12%"}, "Young's modulus": {"bar": "missed, with an error in a change of 21% (23% among films), against a bar of 11% and 64% for predicting no change", "least_change_taken_as_resolved": "26%"}, "refractive index": {"bar": "missed, with an error in a change of 4.1% among films, against a bar of 3.5% and 19% for predicting no change", "least_change_taken_as_resolved": "7%"}, "dielectric constant κ": {"bar": "missed, with an error in a change of 37% (45% among films), against a bar of 15% and 90% for predicting no change", "least_change_taken_as_resolved": "45%"}, "Tauc gap": {"bar": "missed, with an error in a change of 23%, against a bar of 9% and 39% for predicting no change", "least_change_taken_as_resolved": "26%"}, "mean bond length": {"bar": "missed, with an error in a change of 2.7% among films, against a bar of 2% and 22% for predicting no change", "least_change_taken_as_resolved": "4%"}, "mean coordination number": {"bar": "missed, with an error in a change of 13% (15% among films), against a bar of 10% and 69% for predicting no change", "least_change_taken_as_resolved": "17%"}}}, "atoms_in_the_cell": {"Ca": 4, "O": 66, "Si": 22, "Zn": 2, "Zr": 8}, "density_g_per_cm3": 3.351, "youngs_modulus_gpa": 66.037, "mean_coordination": 4.639, "mean_bond_length_angstrom": 1.88, "formation_energy_ev_per_atom": -3.097, "static_dielectric_constant": 8.911, "refractive_index": 1.717, "tauc_gap_ev": 5.805, "bulk_modulus_gpa": 51.016, "shear_modulus_gpa": 25.71, "electronic_dielectric_constant": 2.89, "hse06_gap_between_levels_at_gamma_ev": 5.63, "failures": [], "structure_from_the_learned_potential": {"cubic_cell_side_angstrom": 11.051, "positions_angstrom": {"Ca": [[7.306, 3.92, 7.154], [10.528, 9.262, 6.636], [1.603, 1.663, 0.716], [8.256, 7.771, 4.49]], "O": [[5.761, 9.303, 6.134], [3.57, 6.992, 6.395], [5.019, 10.932, 4.066], [0.827, 3.842, 0.444], [9.566, 3.823, 6.409], [6.985, 7.795, 1.164], [6.054, 6.754, 5.124], [7.152, 8.555, 8.561], [3.952, 1.81, 0.55], [8.069, 10.019, 10.628], [4.441, 8.119, 1.803], [1.309, 0.225, 7.523], [5.08, 0.923, 9.239], [0.251, 6.978, 7.008], [1.711, 8.56, 2.277], [2.98, 8.36, 10.986], [7.469, 11.036, 8.065], [2.946, 10.406, 9.384], [3.791, 8.678, 4.416], [8.963, 6.88, 9.316], [10.557, 3.723, 2.642], [9.087, 1.61, 4.5], [9.647, 9.662, 8.608], [2.331, 1.801, 2.796], [3.803, 10.983, 6.734], [9.496, 7.746, 2.412], [2.634, 1.895, 9.405], [3.199, 10.562, 1.665], [5.684, 2.103, 6.572], [1.911, 0.313, 4.924], [9.594, 5.472, 0.736], [1.546, 5.991, 10.184], [7.439, 4.077, 9.555], [4.869, 3.461, 9.672], [0.702, 2.833, 7.481], [10.585, 4.847, 8.681], [8.06, 3.611, 2.692], [5.874, 10.299, 1.413], [0.649, 0.358, 10.129], [3.075, 2.856, 6.335], [6.19, 1.973, 2.089], [6.885, 6.196, 7.645], [9.494, 2.981, 0.211], [6.313, 4.216, 0.787], [10.418, 6.095, 4.512], [10.611, 8.017, 10.911], [4.159, 8.235, 8.627], [1.552, 7.153, 4.709], [9.274, 2.575, 8.635], [5.596, 6.012, 10.064], [1.382, 4.856, 5.935], [9.611, 9.955, 4.645], [7.65, 4.696, 5.019], [4.472, 2.423, 4.141], [8.701, 0.055, 2.37], [6.339, 8.804, 3.526], [8.779, 7.738, 6.665], [1.075, 5.922, 1.772], [1.928, 9.168, 6.193], [1.35, 8.456, 8.908], [7.506, 1.656, 10.473], [5.743, 4.678, 3.215], [0.029, 0.657, 3.152], [5.171, 4.414, 5.797], [0.788, 2.62, 4.853], [3.35, 5.037, 0.786]], "Si": [[1.266, 1.374, 3.899], [3.027, 9.002, 1.473], [5.981, 4.486, 10.296], [5.226, 9.448, 4.574], [4.559, 2.894, 5.638], [9.569, 0.246, 3.739], [2.859, 8.792, 9.398], [0.516, 6.172, 5.66], [6.134, 5.204, 4.706], [2.307, 10.754, 6.336], [5.964, 8.753, 1.918], [10.323, 3.544, 7.809], [6.535, 3.598, 2.246], [8.068, 7.265, 8.018], [1.807, 5.191, 0.505], [8.095, 9.894, 9.001], [4.191, 2.023, 10.028], [2.773, 7.979, 5.442], [1.531, 3.273, 6.165], [1.851, 0.498, 9.054], [8.46, 2.846, 10.023], [10.33, 4.066, 1.093]], "Zn": [[10.934, 9.679, 10.07], [4.323, 6.586, 0.273]], "Zr": [[9.316, 3.582, 4.257], [5.35, 7.486, 7.153], [8.869, 7.295, 0.514], [0.079, 6.732, 9.125], [0.324, 7.272, 2.845], [5.61, 0.33, 7.472], [4.33, 1.084, 2.573], [7.435, 0.406, 0.948]]}}, "structure_relaxed_by_dft": {"cubic_cell_side_angstrom": 11.011, "positions_angstrom": {"Ca": [[7.297, 3.876, 7.124], [10.482, 9.229, 6.601], [1.611, 1.611, 0.726], [8.2, 7.655, 4.475]], "O": [[5.735, 9.244, 6.133], [3.527, 6.953, 6.416], [4.993, 10.888, 4.067], [0.851, 3.796, 0.407], [9.568, 3.859, 6.384], [6.931, 7.764, 1.132], [5.985, 6.746, 5.126], [7.127, 8.503, 8.543], [3.97, 1.81, 0.537], [8.047, 9.985, 10.607], [4.411, 8.104, 1.812], [1.279, 0.222, 7.482], [5.05, 0.893, 9.18], [0.23, 6.921, 6.994], [1.687, 8.526, 2.296], [2.95, 8.333, 10.961], [7.467, 10.993, 8.042], [2.88, 10.407, 9.406], [3.768, 8.623, 4.41], [8.948, 6.847, 9.285], [10.554, 3.67, 2.609], [9.052, 1.659, 4.467], [9.62, 9.568, 8.592], [2.354, 1.834, 2.785], [3.777, 10.914, 6.728], [9.425, 7.648, 2.428], [2.613, 1.917, 9.366], [3.156, 10.551, 1.658], [5.693, 2.072, 6.538], [1.932, 0.311, 4.883], [9.616, 5.446, 0.689], [1.592, 5.962, 10.133], [7.418, 4.107, 9.519], [4.861, 3.45, 9.591], [0.704, 2.795, 7.479], [10.561, 4.802, 8.704], [8.053, 3.72, 2.643], [5.847, 10.285, 1.416], [0.583, 0.404, 10.079], [3.082, 2.797, 6.341], [6.199, 2.011, 2.082], [6.879, 6.138, 7.616], [9.454, 2.943, 0.193], [6.263, 4.269, 0.763], [10.376, 5.964, 4.494], [10.592, 7.989, 10.93], [4.144, 8.274, 8.611], [1.52, 7.097, 4.695], [9.208, 2.563, 8.574], [5.518, 6.025, 9.947], [1.427, 4.828, 5.955], [9.6, 9.949, 4.625], [7.616, 4.715, 5.003], [4.486, 2.429, 4.123], [8.679, 0.075, 2.347], [6.32, 8.766, 3.518], [8.745, 7.708, 6.627], [1.117, 5.865, 1.762], [1.887, 9.12, 6.162], [1.326, 8.439, 8.883], [7.422, 1.678, 10.402], [5.699, 4.691, 3.204], [0.04, 0.688, 3.119], [5.148, 4.394, 5.803], [0.8, 2.618, 4.849], [3.392, 4.988, 0.774]], "Si": [[1.281, 1.389, 3.876], [2.996, 8.984, 1.486], [5.937, 4.507, 10.222], [5.201, 9.399, 4.575], [4.557, 2.866, 5.633], [9.543, 0.279, 3.722], [2.83, 8.793, 9.38], [0.505, 6.101, 5.653], [6.086, 5.199, 4.702], [2.285, 10.702, 6.303], [5.936, 8.733, 1.912], [10.293, 3.528, 7.79], [6.519, 3.644, 2.218], [8.052, 7.22, 7.984], [1.845, 5.137, 0.488], [8.074, 9.84, 8.979], [4.183, 2.013, 9.967], [2.741, 7.925, 5.433], [1.545, 3.242, 6.171], [1.799, 0.537, 9.013], [8.408, 2.849, 9.97], [10.318, 4.027, 1.06]], "Zn": [[10.897, 9.65, 10.065], [4.291, 6.596, 0.264]], "Zr": [[9.309, 3.637, 4.225], [5.316, 7.429, 7.183], [8.829, 7.26, 0.511], [0.096, 6.697, 9.107], [0.322, 7.206, 2.82], [5.607, 0.285, 7.418], [4.335, 1.1, 2.565], [7.403, 0.442, 0.936]]}}, "run_times": ["melt and quench on the learned potential PET-MAD-S 1.6 (with VASP's single points, to correct its pressure), 6 runs (99 to 102 atoms): 3,198 to 3,706 s each on 4 vCPUs (Intel Xeon).", "r²SCAN+rVV10 relaxation in VASP, 6 runs (99 to 102 atoms): 695 to 1,819 s each on 16 vCPUs (AMD EPYC, Intel Xeon).", "r²SCAN response to a field in VASP, 4 runs (99 to 102 atoms): 1,129 to 2,164 s each on 16 vCPUs (AMD EPYC, Intel Xeon).", "r²SCAN+rVV10 force constants in VASP, 4 runs (99 to 102 atoms): 987 to 1,347 s each on 16 vCPUs (AMD EPYC, Intel Xeon).", "r²SCAN+rVV10 elastic constants in VASP, 6 runs (99 to 102 atoms): 1,744 to 3,118 s each on 16 vCPUs (AMD EPYC, Intel Xeon).", "HSE06 levels in VASP, 4 runs (99 to 102 atoms): 153 to 242 s each on 16 vCPUs (AMD EPYC, Intel Xeon).", "r²SCAN optical spectrum in VASP, 4 runs (99 to 102 atoms): 467 to 782 s each on 16 vCPUs (AMD EPYC, Intel Xeon).", "r²SCAN response to a field in VASP (again, by damped steps, as the Born charges had missed their sum rule) (102 atoms): 2,904 s on 16 vCPUs (AMD EPYC)."]}